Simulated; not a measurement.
{"fragment": "CH2CC", "formula": "C3H2", "face": "Co(0001)", "about": "Part of a network of reactions for the thermal atomic layer deposition of Co on itself. The slab was cut from the crystal at rev-vdW-DF2's lattice (a = 2.478, c = 4.003 Å), and is 6.0 Å thick, with its lowest 50% of atoms held. It's a magnet in rev-vdW-DF2, with up to 1.7 μB on an atom, and the learned potentials that proposed its structures take no spin. In rev-vdW-DF2's tests of this slab with Cl, CO and an adatom, a finer k-mesh than the energies' moved an energy of adsorption by up to 0.02 eV (1.2%), a wider cell (where the site was the same) by 0.01 eV (0.7%), and more held layers by 0.02 eV (0.9%), where the percentages are of those energies' mean size. r²SCAN+rVV10 makes the clean slab a stronger magnet than rev-vdW-DF2 does (1.80 μB an atom against 1.67), and can stand apart on it: counted from CH₄ and H₂, it puts a C atom 0.67 eV higher, against at most 0.13 on the pure metals without spin.", "method": "Plane-wave PAW DFT. rev-vdW-DF2 made the structures and vibrations, from starts that learned potentials proposed, and r²SCAN+rVV10, optB88-vdW and RPBE are single points on those structures. optB88-vdW is close kin to rev-vdW-DF2, so their agreement shows little, and RPBE has no dispersion, so it binds large fragments too weakly. A star marks what is adsorbed. Each fragment is alone in its cell on a clean face, where a film that grows is crowded and rough. Energies are electronic, with no zero-point energy unless they say so. The slab is Co64, with its lowest 32 atoms held, in a cell of 0.85 nm² by 22.5 Å, with a dipole correction. Its k-mesh is 2×2 shifted for structures and 3×3 shifted for energies, which are extrapolated from a Gaussian smearing of 0.2 eV. Each energy had a search for lower electronic states. rev-vdW-DF2's also tested for a magnet, and the other methods have spin only where it found one. Free molecules and solids were relaxed in rev-vdW-DF2 too, in cells and meshes of their own, and each method has one cutoff for them and the slab. Atoms count as bonded within 1.22 times the sum of their covalent radii plus 0.1 Å, and hollows of different stacking aren't told apart. Wavenumbers are with the slab held still, so by the reduced mass the stretch of a bond to one of its atoms is too low, by up to about half where that atom is much the lighter.", "search": "The learned potential PET-MAD relaxed 112 starts, which were made by docking it at random sites. It then tried 64 changes to the lowest. Another learned potential relaxed 144 more starts. DFT relaxed 2 of the proposed structures.", "known_errors": ["Against 9 binding energies of H, O and small molecules on Ru, Rh and Ir, derived from measurements, the mean absolute error was 0.33 eV (29% of the mean size) in rev-vdW-DF2, 0.49 (43%) in r²SCAN+rVV10, 0.33 (29%) in optB88-vdW and 0.29 (25%) in RPBE. In rev-vdW-DF2, all of them were too strong. RPBE's error is mostly that of NH₃ and two alkanes, which it binds too weakly or not at all. In rev-vdW-DF2, 7 differences between them of over 0.2 eV (0.61 on average) were 25% off, and 100% had the right sign. So rev-vdW-DF2 missed our pass mark (0.2 eV and 25%, with differences under 50% off and 85% right in sign). Trends between faces are barely tested. No measured case had a halogen, a precursor or a large ligand, or was on Mo or a compound.", "A random 75 early fragments were searched again, about three times as hard and from another seed. In rev-vdW-DF2 that found a state over 0.1 eV lower (3% of a mean formation energy) in 6 of them, by at most 0.8 eV. The larger ones among them had had about 50 to 65 starts on PET-MAD, where later ones have 112."], "first_starts_that_became_something_else_on_PET-MAD": {"cyclo[CCCH2]*": 2}, "formation_energy_eV": {"reaction": "3 CH4(g) → CH2CC* + 5 H2(g)", "rev-vdW-DF2": 3.59, "r²SCAN+rVV10": 4.16, "optB88-vdW": 3.67, "RPBE": 4.74, "range": "1.15 eV, 28% of their mean size (0.57 eV without RPBE)", "signs": "agree"}, "in_rev-vdW-DF2": {"bonded": "C to 3 Co (×2); C to 1 Co", "bonds_to_the_slab_Å": {"C1–Co(s)": [1.85, 1.96, 1.97], "C2–Co(s)": [2.07, 2.1, 2.1], "C3–Co(s)": [2.05]}, "own_bonds_Å": {"C1–C2": 1.35, "C2–C3": 1.42, "C3–H4": 1.09, "C3–H5": 1.09}, "bader_charge_e": -0.84, "bader_charges_e": {"C1": -0.45, "C2": -0.41, "C3": -0.08, "H4": 0.05, "H5": 0.05}, "work_function_eV": {"clean": 5.21, "with_it": 4.91}, "d_band_centre_of_the_bonded_atoms_when_clean_eV": -1.39, "moment_of_the_cell_μB": {"clean": 106.89, "with_it": 105.04}, "largest_move_of_a_slab_atom_Å": 0.15, "wavenumbers_cm-1": "124 180 251 344 358 364 513 621 848 936 982 1395 1551 2996 3070", "poses_and_their_eV_above_it_on_the_structures_mesh": [["C to 3 Co (×2); C to 1 Co", 0.0], ["C to 3 Co (×2); C to 1 Co", 0.05]], "structure_Å": "C1 0.00 0.00 1.24; C2 0.00 -1.32 1.52; C3 -0.01 -2.58 2.18; H4 -0.93 -2.90 2.67; H5 0.91 -2.91 2.67; Co(s) -1.33 -0.75 0.01; Co(s) 0.00 1.45 0.10; Co(s) 1.33 -0.74 0.00; Co(s) 0.00 -2.88 0.15"}, "run_times": ["a search for a fragment's poses with the learned potential PET-MAD (69 atoms): 323 s on 16 vCPUs (AMD EPYC).", "relaxations with a learned potential, and not DFT (69 atoms): 16 s on one shared H100.", "rev-vdW-DF2 relaxation of a slab, 3 runs (64 to 69 atoms): 82 to 444 s each on 16 vCPUs (AMD EPYC, Intel Xeon).", "rev-vdW-DF2 single point on a slab, with a search for lower electronic states, 3 runs (64 to 69 atoms): 138 to 402 s each on 16 vCPUs (Intel Xeon).", "r²SCAN+rVV10 single point on a slab, with a search for lower electronic states, 2 runs (64 to 69 atoms): 241 to 431 s each on 16 vCPUs (AMD EPYC).", "optB88-vdW single point on a slab, with a search for lower electronic states, 2 runs (64 to 69 atoms): 228 to 277 s each on 16 vCPUs (AMD EPYC, Intel Xeon).", "RPBE single point on a slab, with a search for lower electronic states, 2 runs (64 to 69 atoms): 124 to 544 s each on 16 vCPUs (AMD EPYC, Intel Xeon).", "rev-vdW-DF2 force constants of an adsorbate by finite differences in the DFT code (69 atoms): 828 s on 16 vCPUs (AMD EPYC)."]}